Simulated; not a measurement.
{"formula": "CuInSnSe4", "space_group": "Imma", "property": "band gap", "method": {"name": "HSE06, without phonons or spin–orbit coupling, but for the values that name the coupling", "program": "dft", "known_error": "In our tests on 80 compounds of Cu or Ag, HSE06 missed the measured gap by 0.35 eV on average, and was usually too narrow."}, "notes": ["HSE06's band edges were sought on its k-mesh, at points where the ground state's bands lie at or near their edges, and where its own levels pointed to a narrower gap. So a place that symmetry doesn't fix is usually taken from those bands, and is only rough.", "The change that spin–orbit coupling makes to the gap is from HSE06 made self-consistent with it.", "Coordinates of k are in the reciprocal axes of the conventional cell."], "values": {"band_gap_eV": 0.52, "gap_type": "indirect", "valence_top_at": "near k = (0, 0.5, 0)", "conduction_bottom_at": "Γ", "least_direct_gap_eV": 0.82, "least_direct_gap_at": "Γ", "band_gap_with_spin_orbit_eV": 0.51, "least_direct_gap_with_spin_orbit_eV": 0.7}, "measured": ["Measured on CuInSnSe4 (tetragonal): band gap 0.71 eV."], "structure": {"cell": {"a": 7.771, "b": 7.816, "c": 10.991}, "sites": [["Cu", "4e", 0, 0.25, 0.6336], ["In", "4c", 0.25, 0.25, 0.25], ["Sn", "4a", 0, 0, 0], ["Se", "8h", 0, 0.0059, 0.2452], ["Se", "8i", 0.247, 0.25, 0.999]], "relaxed_in": "r²SCAN+rVV10", "starting_structure": "a calculated one from the Alexandria database"}, "ground_state": {"method": "r²SCAN+rVV10", "program": "dft", "energy_above_hull_meV_per_atom": 3, "band_gap_eV": 0.14, "band_gap_with_spin_orbit_eV": 0.14, "magnetic_order": "none"}, "notes_on_the_results": {"notes": ["The coupling changes the ground state's gap by at most a third, and on average narrows its direct gaps by under a third of the least one, so the bands are taken not to be inverted by it."]}, "run_times": {"this_property": ["HSE06 single point with band energies, 9 runs (14 atoms): from 20 s (16 k-points, bands at 4 k-points) to 54 s (48 k-points, bands at 8 k-points) on 16 vCPUs (AMD EPYC), summing to 5.2 min.", "HSE06 single point, 3 runs (14 atoms): from 17 s (16 k-points) to 32 s (48 k-points) on 16 vCPUs (AMD EPYC), summing to 66 s.", "HSE06+SOC single point with band energies, 2 runs (14 atoms, 3×3×3 k-mesh): 1.8 min (bands at 1 k-point) and 2.5 min (bands at 4 k-points) on 32 vCPUs (AMD EPYC).", "Together these used 4.0 vCPU-hours."]}}